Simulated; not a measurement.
{"formula": "SrYAuS3", "space_group": "Cmcm", "property": "spin–orbit splittings at the band edges", "method": {"name": "r²SCAN with spin–orbit coupling", "program": "dft", "known_error": "In our tests on 11 semiconductors with no atom heavier than tellurium, r²SCAN's split-off energies were typically 5% under the measured ones (in Carrier and Wei, arXiv:cond-mat/0403409), while its gaps are usually too narrow, and its spin splittings have had only one test against measurement (Sakano et al., arXiv:1205.3005)."}, "notes": ["The bands, and so the gap, were made self-consistent with spin–orbit coupling, with no atom moved.", "The crystal has an inversion, which with time reversal keeps every level twofold, so no band's spins are split.", "The remaining notes are on the crystal's structure and ground state.", "The gap in r²SCAN is typically 20 to 30% too narrow, by our tests."], "structure": {"cell": {"a": 4.013, "b": 13.273, "c": 10.311}, "sites": [["Sr", "4c", 0, 0.2484, 0.25], ["Y", "4a", 0, 0, 0], ["Au", "4c", 0, 0.5347, 0.25], ["S", "4c", 0, 0.9135, 0.25], ["S", "8f", 0, 0.3597, 0.5542]], "relaxed_in": "r²SCAN", "starting_structure": "a calculated one from the Open Quantum Materials Database"}, "values": {"r²SCAN_gap_without_the_coupling_eV": 2.02, "r²SCAN_gap_with_the_coupling_eV": 1.96, "valence_top_at": "Γ", "conduction_bottom_at": "Γ", "valence_spin_splitting_meV": 0, "valence_spin_splitting_coefficient_α_eV_Å": 0, "conduction_spin_splitting_meV": 0, "conduction_spin_splitting_coefficient_α_eV_Å": 0}, "ground_state": {"method": "r²SCAN", "program": "dft", "energy_above_hull_meV_per_atom": 90, "magnetic_order": "none"}, "notes_on_the_results": {"notes": ["Without the coupling, the valence edge at Γ has three levels within 265 meV. With it, the second pair of levels there lies 89 meV lower than the first, and the third 286 meV lower. The closest fit to one threefold level has a split-off energy of 90 meV, with the reverse of the coupling's sign in p orbitals. That doesn't count as a value, since unrelated levels can fit an energy so far under their spread by chance.", "Without the coupling, the conduction edge isn't a threefold level that lies clear of the other bands, so it gets no split-off energy."]}, "run_times": {"this_property": ["r²SCAN+SOC single point with band energies (12 atoms, 48 k-points, with a search for the band edges over many further k-points): 12 s on 16 vCPUs (AMD EPYC)."]}}